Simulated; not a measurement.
{"subject": "Diffusion of one W adatom on two layers of pseudomorphic Au on Ru(0001)", "series": ["Adatoms on two layers of pseudomorphic Au on Ru(0001), in which the adatom changes", "W adatoms on Ru(0001), with a pseudomorphic cap beneath them, in which the cap changes"], "substrate": "The cell has Au₃₂Ru₄₈ and one adatom, in 10.79 × 10.79 Å at 60°, and is 24.0 Å high. It was cut from the hcp crystal (a = 2.697 Å in r²SCAN+rVV10, and r²SCAN+rVV10's c/a of 1.577), with close-packed rows along x, and its lowest 32 atoms are held. The added element's arrangement is a chosen model, begun on the sites that continue the metal's own stacking, and wasn't compared with others, such as mixed, clustered or misfitted ones. The clean slab was relaxed in each semilocal method, also from one random shake, which found nothing lower by over 0.02 eV. No other reconstruction was tried, whatever the real face does.", "method": {"r²SCAN+rVV10": "Plane-wave PAW in the DFT code, with a cutoff of 450 eV (the middle of a smooth one), 3 × 3 k-points centred on Γ, Gaussian smearing of 0.15 eV extrapolated to zero, and a dipole correction. Spin is collinear, with a free moment. Each site and saddle is converged to 0.03 eV/Å on DFT's own forces, and each saddle's DFT curvature along its path is negative or nearly zero, unless a doubt says otherwise. Forces had an SCF tolerance of 1e-6 eV an atom, which is looser than the default. Each energy had the default, and the program's search for lower electronic states.", "PBEsol": "Converged in the same way at its own lattice constant (-0.2%), with a cutoff of 420 eV. Its points began at r²SCAN+rVV10's, and it had no search of its own for other sites or paths.", "RPBE": "Converged in the same way at its own lattice constant (+1.4%), with a cutoff of 420 eV. r²SCAN+rVV10's points didn't give its barriers, so it had a search of its own, from those paths.", "search": "The learned potential PET-MAD-S v1.6.0, corrected to this case's 20 r²SCAN+rVV10 points, proposed the structures. From 6 unlike places it found 0 sites and traced 0 paths between sites. Exchange with the surface's atoms isn't covered. Every energy here is DFT's, but which sites a saddle joins, and the stability of each point in other directions, rest on that corrected potential.", "left_out": "The energies have no zero-point or thermal part, and no spin–orbit coupling. The cell is neutral, and the surface has no defects but those named."}, "known_errors": ["No measurement on a strained, capped, alloyed or partly covered metal was compared. Against 87 measured barriers on flat faces, mostly of metals, r²SCAN+rVV10's median error is 26% (0.08 eV), more often too high than too low, which misses our mark of 20%. Between cases that share an adatom or a substrate and differ by over 0.1 eV, it has the right order in 169 of 186 pairs, with a mean error of 47% of the mean difference. The measurements have errors too, and those of different laboratories sometimes differ severalfold. On the 67 that all three have, the median errors are 25% in r²SCAN+rVV10, 26% in PBEsol and 19% in RPBE.", "Against 26 measured adsorption energies of metal atoms, nearly all on metals, r²SCAN+rVV10's median error is 26% (0.53 eV; always guessing the measured median gives 15%), and it binds too strongly in 21. That misses our mark of 10%.", "A harder search from other starts, begun on another potential, was made for 24 random cases of this sort. It changed none of 31 barriers by over 0.03 eV, and 2 more had a value in only one of the searches. Rearranged structures are only met by chance, and it met one over 0.1 eV below the usual search's lowest in 1 of those cases. In one its lowest site was 1.6 eV (20%) higher.", "In 15 random cases on flat metals, two more layers with a finer k-mesh and more vacuum changed barriers by a mean of 0.01 eV (2% of their mean size) and at most 0.03 eV, and adsorption energies by a mean of 0.04 eV (1% or less of their mean size) and at most 0.14 eV. In 1 case the larger cell gave no barrier. In one more the two cells' lowest sites were unlike structures, 2.8 eV apart.", "In 11 random cases on flat metals, a wider cell changed barriers by a mean of 0.01 eV (3% of their mean size) and at most 0.07 eV, and adsorption energies by a mean of 0.04 eV (1% of their mean size) and at most 0.11 eV. In one more the two cells' lowest sites were unlike structures, 1.1 eV apart."], "meanings": "An adsorption energy is from the clean slab and the free atom, and is negative where the atom binds. A barrier for hopping is the highest saddle on the lowest route that was found from the adatom's lowest site to a copy of it, less that site's energy. A structure counts as rearranged, and not as a site, if an atom of the slab has left its place, or if the adatom lies over 2 Å below where it would touch the slab from above (by covalent radii).", "doubts": ["Some of these results are doubtful; see the notes after them."], "energies_eV": {"adsorption energy in the rearranged structure": {"r²SCAN+rVV10": -5.436, "PBEsol": -6.478}}, "not_found": ["r²SCAN+rVV10 has no barrier for hopping in the easiest direction, as the starts that were followed sank or reacted on the learned potential. That is no proof that DFT has no site on the surface.", "RPBE has no barrier for hopping in the easiest direction, as the starts that were followed sank or reacted on the learned potential. That is no proof that DFT has no site on the surface."], "agreement_between_methods": ["They agree on the sign of each energy that more than one of them gives."], "sites_and_saddles_in_r²SCAN+rVV10": {"rearranged structure": {"nearest_neighbours_A": "1 Au at 2.55, 1 Au at 2.69, 2 Au at 2.70, 3 Au at 2.74, 1 Au at 2.75, 2 Au at 2.77", "height_over_the_clean_slab's_outermost_atom_A": -0.44, "most_displaced_atom_of_the_slab": "Au, by 4.97 Å, with its neighbours 1 W at 2.55 Å", "adatom's_Bader_charge_e": 1.32, "adatom's_Hirshfeld_moment_muB": 0.0, "change_in_the_work_function_eV": -0.23, "atoms_around_the_adatom_A": "W 0.00 0.00 0.00; Au -0.29 -0.52 2.48; Au -1.34 2.27 0.52; Au 1.31 2.27 0.61; Au 2.65 -0.03 0.53; Au -1.35 0.78 -2.25; Au -1.35 -2.34 0.42; Au 0.01 -1.57 -2.25; Au 1.37 0.78 -2.26; Au -2.66 -0.03 0.77; Au 1.30 -2.32 0.77; Au -2.69 -1.56 -2.25; Au 0.01 3.11 -2.27; Au 2.71 -1.57 -2.25"}}, "clean_surface": {"work_function_eV": {"r²SCAN+rVV10": 5.34, "PBEsol": 5.36, "RPBE": 5.12}, "top_layer's_d_band_centre_from_the_Fermi_level_eV": {"r²SCAN+rVV10": {"Au": -3.93}}}, "free_atom": {"moment_muB": {"r²SCAN+rVV10": 6.0, "PBEsol": 6.0, "RPBE": 6.0}, "note": "Each is that method's lowest state, while the real atom has 4 unpaired electrons (by ASE's table)."}, "notes_on_the_results": {"doubts": ["At the rearranged structure an atom far from the adatom has moved by 1.6 Å, so its energy probably depends on the cell's size."]}, "run_times": ["r²SCAN+rVV10 relaxation of a bulk metal in the DFT code (2 atoms): 12 s on 8 vCPUs (AMD EPYC).", "r²SCAN+rVV10 relaxation of a clean slab (80 atoms): 500 s on 16 vCPUs (AMD EPYC).", "search for sites and paths on the learned potential PET-MAD-S v1.6.0 (81 atoms): 473 s on 8 vCPUs (AMD EPYC).", "r²SCAN+rVV10 single points that steer the search in the DFT code, 9 runs (81 atoms): 313 to 879 s each on 16 vCPUs (AMD EPYC, Intel Xeon).", "search for sites and paths on the learned potential PET-MAD-S v1.6.0, corrected to the DFT points so far, 7 runs (81 atoms): 53 to 1,525 s each on 8 vCPUs (AMD EPYC, Intel Xeon).", "r²SCAN+rVV10 points that settle a minimum, and its search for lower states, in the DFT code (81 atoms): 2,344 s on 16 vCPUs (Intel Xeon).", "r²SCAN+rVV10 single point of a clean slab, with the search for lower states, in the DFT code (80 atoms): 779 s on 16 vCPUs (AMD EPYC).", "r²SCAN+rVV10 states of a free atom in the DFT code (1 atoms): 31 s on 8 vCPUs (AMD EPYC).", "PBEsol relaxation of a bulk metal in the DFT code (2 atoms): 8 s on 8 vCPUs (AMD EPYC).", "PBEsol relaxation of a clean slab, 2 runs (80 atoms): 33 to 263 s each on 16 vCPUs (AMD EPYC).", "PBEsol single point of a clean slab, with the search for lower states, in the DFT code (80 atoms): 450 s on 16 vCPUs (AMD EPYC).", "PBEsol states of a free atom in the DFT code (1 atoms): 13 s on 8 vCPUs (AMD EPYC).", "PBEsol points that settle a minimum, and its search for lower states, in the DFT code (81 atoms): 916 s on 16 vCPUs (Intel Xeon).", "RPBE relaxation of a bulk metal in the DFT code (2 atoms): 8 s on 8 vCPUs (AMD EPYC).", "RPBE relaxation of a clean slab, 2 runs (80 atoms): 37 to 310 s each on 16 vCPUs (AMD EPYC).", "RPBE single point of a clean slab, with the search for lower states, in the DFT code (80 atoms): 459 s on 16 vCPUs (AMD EPYC).", "RPBE states of a free atom in the DFT code (1 atoms): 13 s on 8 vCPUs (AMD EPYC).", "RPBE points that settle a minimum, and its search for lower states, in the DFT code, 2 runs (81 atoms): 2,224 to 2,578 s each on 16 vCPUs (Intel Xeon).", "RPBE single points that steer the search in the DFT code, 4 runs (81 atoms): 60 to 541 s each on 16 vCPUs (Intel Xeon 6975P-C, Intel Xeon Platinum 8259CL)."]}